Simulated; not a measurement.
{"formula": "Cr2Co3Zn", "space_group": "P4/mmm", "property": "optical response and colour of a metal", "method": {"name": "r²SCAN", "program": "dft", "known_error": "In our tests on 21 metals, its reflectance near 633 nm missed the measured one by 4 percentage points in the median, but by 19 to 28 in copper, TiN and AuAl₂, and in an earlier test by 38 in VN."}, "notes": ["The spectrum is that of independent particles, without local fields or spin–orbit coupling. The free electrons' damping isn't calculated, but taken as 0.1 eV. The transitions between bands are smeared by 0.1 eV, and their lifetimes, which would smooth peaks and dips, are left out.", "A reflectance is a flat surface's at normal incidence, and the colour is that of its mirror reflection in daylight. They and ε are means over polarisations. The film is free-standing and has that mean ε, and the sunlight is AM1.5G. The sphere is far smaller than the wavelength, and a value for a range is a mean over photon energy.", "These are the figures of the magnetic order that is given, and can change much with that order. The plasma energy and colour can be far off if the moments are false.", "The lowest plasmon is taken as the first energy at which ε₁ rises through zero with an ε₂ under 2, or under 5 if that zero is sharp. The strongest peak of energy loss can lie far higher. Over 8 eV ε₁ often grazes zero, so the plasmon can be many eV wide, and another zero could have counted. Its energy hasn't been tested against measurement.", "The remaining notes are on the crystal's structure and ground state.", "r²SCAN puts the magnetic metals Cr, Fe and Co too low in energy beside many of their compounds, so one that has been made can seem unstable, most of all where that element is among its competing phases.", "r²SCAN can give a metal moments that are too large, or that the real one lacks, and can choose the wrong order."], "structure": {"cell": {"a": 2.822, "c": 8.589}, "sites": [["Cr", "2g", 0, 0, 0.1663], ["Co", "1c", 0.5, 0.5, 0], ["Co", "2h", 0.5, 0.5, 0.3196], ["Zn", "1b", 0, 0, 0.5]], "relaxed_in": "r²SCAN", "starting_structure": "a calculated one from the Alexandria database"}, "values": {"unscreened_plasma_energy_of_free_electrons_eV": 3.47, "least_unscreened_plasma_energy_over_polarisations_eV": 2.3, "polarisation_of_plasmon_and_onset": "across c", "lowest_plasmon_eV": 14.66, "interband_onset_eV": null, "reflectance_percent": {"450 nm": 60, "550 nm": 61, "633 nm": 59, "650 nm": 59}, "permittivity_at_633_nm": {"ε1": 11, "ε2": 36}, "interband_ε2": {"0.5 eV": 62, "0.75 eV": 41, "1 eV": 28, "1.25 eV": 30, "1.5 eV": 29, "2 eV": 36, "3 eV": 26, "5 eV": 6.4}, "colour_CIELAB": {"L*": 82, "a*": -1, "b*": 0, "C*": 1}, "sunlight_absorbed_by_an_opaque_piece_percent": 40, "daylight_through_a_10_nm_film_percent": 12, "width_of_hyperbolic_range_eV": 0.0, "absorption_of_a_small_sphere_in_water_um2_per_um3": {"400 to 700 nm": 8.3, "700 to 1350 nm": 3.5}, "mean_interband_ε2_from_800_to_2500_nm": 35}, "ground_state": {"method": "r²SCAN", "program": "dft", "energy_above_hull_meV_per_atom": 165, "magnetic_order": "ferromagnetic"}, "notes_on_the_results": {"notes": ["The free electrons' plasma energy is 3.47 eV (3.9 across c and 2.3 along c). The plasmon is given for light polarised across c, where the crystal conducts best. That polarisation's ε₁ first rises through zero at 0.95 eV, but with an ε₂ of 28 that is too damped to count as a plasmon. The lowest zero that is sharp, or has little loss, is the plasmon at 14.66 eV.", "Up to 8 eV, the mean ε₂ of the transitions between bands has a local peak of 36 at 2.0 eV. For light polarised across c, the ε₂ of the transitions between bands is already over 1 at 0.3 eV, the lowest energy that is looked at, so no onset is given. A clear window, in which it stays under 1 just above the plasmon, is looked for only where the plasmon lies under 5 eV.", "At 633 nm, depending on the polarisation, it reflects 58% across c and 63% along c, a contrast of 5 points.", "The absorption of a small sphere of it in water has no strong, clear peak between 0.5 and 5 eV, but rises to 77 μm² per μm³ by 5 eV. The sphere's plasmon needs ε₁ near −3.5 and a small ε₂.", "From 2.21 eV to 2.74 eV, ε₁ is negative for one polarisation and positive for another, and that is the widest of several such stretches. But to count as hyperbolic it has to be larger in size than ε₂ in both, and no such range is 0.05 eV wide. Within that stretch it comes nearest at 2.31 eV, where ε is 3.3 + 32i across c and −4.0 + 37i along c."]}, "run_times": {"this_property": ["r²SCAN single point with independent-particle optics (6 atoms, 1,600 k-points, 98 bands, k·p interpolation between the k-points, spin-polarised): 4.5 min on 4 vCPUs (Intel Xeon)."]}}